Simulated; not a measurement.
{"formula": "LaY3Se6", "space_group": "P2_1/m", "property": "a calculation that gave no result", "of": {"calculation": "a search for hops in a learned potential", "settings": {"ion": "Se", "by": "interstitial"}}, "method": {"name": "a search for hops in a learned potential, for the crystal as relaxed in r²SCAN+rVV10", "program": "UPET 0.3.1, and the DFT code"}, "caution": "The crystal's structure or ground state is in some doubt; see the notes after the results.", "structure": {"cell": {"a": 11.585, "b": 4.147, "c": 11.878, "beta": 109.15}, "sites": [["La", "2e", 0.0496, 0.25, 0.196], ["Y", "2e", 0.1597, 0.25, 0.5868], ["Y", "2e", 0.4422, 0.25, 0.3339], ["Y", "2e", 0.6799, 0.25, 1], ["Se", "2e", 0.1195, 0.25, 0.9646], ["Se", "2e", 0.3917, 0.25, 0.5567], ["Se", "2e", 0.4813, 0.25, 0.1141], ["Se", "2e", 0.7342, 0.25, 0.7712], ["Se", "2e", 0.8024, 0.25, 0.2501], ["Se", "2e", 0.9163, 0.25, 0.5931]], "relaxed_in": "r²SCAN+rVV10", "starting_structure": "a calculated one from the Alexandria database"}, "ground_state": {"method": "r²SCAN+rVV10", "program": "dft", "energy_above_hull_meV_per_atom": 0, "magnetic_order": "none"}, "notes_on_the_results": {"notes": ["No barrier is given for interstitial Se, since the learned potential PET-MAD lets the extra Se bond to another, as a neutral atom would and an ion wouldn't, so it may have missed the ion's own hops. So DFT had no sound path to calculate. The search ran in the learned potential PET-MAD, in a supercell of 60 atoms that repeats every 11.6 Å, with the crystal's lattice held. The interstitial and its saddles were then relaxed again in a cell of 240 atoms (18.4 Å), whose energies are given. The potential has no notion of charge. The interstitial can rest in several forms. Form A is a pair of Se atoms 2.37 Å apart that share one Se2 site. Form B, which is 0.20 eV higher, is a pair of Se atoms 2.39 Å apart that share one Se3 site. Form C, which is 0.45 eV higher, is at (0.33, 0.19, 0.81), with 3 Y at 2.77 to 3.11 Å and 1 Se at 2.43 Å. Form D, which is 0.44 eV higher, is a pair of Se atoms 2.41 Å apart that share one Se5 site. Energies are counted from the interstitial's lowest form. The interstitial's lowest hops are one from form A to form A, in which the interstitial only turns in place, 2 atoms moving by 1.33 and 0.81 Å, with its saddle at 0.35 eV; one from form B to form B, in which 3 atoms move together, by 1.75, 1.40 and 1.39 Å, at 0.52 eV; one from form A to form B, in which 3 atoms move together, by 2.00, 1.40 and 1.13 Å, at 0.57 eV; one from form D to form C, in which 2 atoms move together, by 1.92 and 1.13 Å, at 0.68 eV; one from form D to form C, in which 2 atoms move together, by 1.80 and 1.53 Å, at 0.80 eV. Of 40 candidate hops, 30 were followed to a saddle, and 19 of those proved to be several hops in a row. As the potential relaxes them, without DFT, the hops that it followed to a saddle cross the crystal along b at 0.52 eV. That figure doesn't count as a value. Every barrier, place, length and energy here, but the perfect crystal's, comes from structures that the learned potential relaxed and DFT didn't. In the supercell the potential has 0.54 eV for the saddle that limits its own easiest path, and on the same structures, with no atom moved, a second potential, PET-OMat, has 0.45 eV.", "The remaining notes are on the crystal's structure and ground state.", "At its size, the gap in r²SCAN+rVV10 is typically 20 to 40% too narrow, by our tests, and can be under half the real one."]}, "run_times": {"this_calculation": ["The learned potential PET-MAD, relaxations and nudged elastic bands for an interstitial's hops, then single points of the smaller cell in PET-OMat (61 atoms, at least 30 paths, minima and saddles relaxed again with 241 atoms): 2.0 h on 16 vCPUs (AMD EPYC)."]}}